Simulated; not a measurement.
{"formula": "K3Na2HgF9", "space_group": "P-3m1", "property": "effective masses", "method": {"name": "r²SCAN without spin–orbit coupling or phonons, as the bare bands' conductivity masses, averaged over each edge's carriers at 300 K", "program": "The DFT code and BoltzTraP2 26.3.1", "known_error": "Our tests don't cover masses that fail their checks, or that are from a gap under 0.1 eV."}, "notes": ["Carrier masses, by BoltzTraP2 on the DFT code's bands in r²SCAN without spin–orbit coupling, whose gap is 0.05 eV. They are averaged over the carriers in all of a band edge's valleys at 300 K, with one relaxation time. The figures in these notes are only a guide, and aren't given as values.", "Values are capped at 50 mₑ. A heavier mass is only rough, and the interpolation's noise can make it far too light.", "The remaining notes are on the crystal's structure and ground state.", "r²SCAN can choose the wrong magnetic order, or give one to a crystal that really has none."], "caution": "Some of these results are doubtful; see the notes after them.", "values": {"electron_mass_mₑ": null, "hole_mass_mₑ": null}, "structure": {"cell": {"a": 6.09, "c": 7.603}, "sites": [["K", "1a", 0, 0, 0], ["K", "2d", "1/3", "2/3", 0.2561], ["Na", "2d", "1/3", "2/3", 0.8348], ["Hg", "1b", 0, 0, 0.5], ["F", "3e", 0.5, 0, 0], ["F", "6i", 0.1573, 0.8427, 0.6655]], "relaxed_in": "r²SCAN", "starting_structure": "a calculated one from the Alexandria database"}, "ground_state": {"method": "r²SCAN", "program": "dft", "energy_above_hull_meV_per_atom": 40, "magnetic_order": "ferromagnetic", "kind_of_order_is_decided_in_this_method": false}, "notes_on_the_results": {"notes": ["Electrons, whose edge lies at L: 7.46 mₑ in the ab plane and 5.12 along c, with a harmonic mean of 6.47. Their density-of-states mass, that of one band with both spins which would hold as many carriers as all their valleys do, is 5.28 mₑ. At the edge's own wavevector, the next band of its spin lies 0.18 eV higher. Among the states within 0.1 eV of the edge, that vertical distance falls to zero. The other spin's edge lies about 4.59 eV higher.", "Holes, whose edge lies at Γ: 4.02 mₑ in the ab plane and 170 along c, with a harmonic mean of 5.95. Their density-of-states mass, that of one band with both spins which would hold as many carriers as all their valleys do, is 13.3 mₑ. Two bands of one spin meet at the edge, to within 5 meV. The other spin's edge lies about 0.10 eV lower.", "With a gap under 0.1 eV the masses are unsure, since a slight error in the levels could close it, or change a light mass greatly.", "The remaining notes are on the crystal's structure and ground state.", "The magnetic order is undecided, since the lowest states are too close to rank with confidence.", "The Hg ions lie on a symmetry axis and, by a rough count from the net moment, may have their d level partly filled. Uniform strains that split it led to no clearly lower state, but no run started from a Jahn–Teller distortion that alternates from ion to ion. So r²SCAN could have missed a gap that needs such a distortion, or an order of the orbitals or charges.", "In r²SCAN, a gap as narrow as this crystal's is often half the real one, or less."]}, "run_times": {"this_property": ["r²SCAN single point with band energies, 5 runs (15 atoms, 8×8×8 k-mesh, spin-polarised): from 31 s (bands at 38 k-points) to 61 s (bands at 257 k-points) on 16 vCPUs (Intel Xeon), summing to 3.6 min.", "BoltzTraP2, band interpolation and Boltzmann transport (15 atoms, 10 bands, 488 irreducible k-points): 6 s on 4 vCPUs (Intel Xeon).", "Together these used 59 vCPU-minutes."]}}